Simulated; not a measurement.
{"formula": "Li2SrBe4O6", "space_group": "P4/ncc", "property": "electric field gradients and quadrupole couplings", "method": {"name": "r²SCAN", "program": "dft", "known_error": "In our tests on 74 crystals, 83 quadrupole couplings of various elements lay typically 10% from the measured ones, and within 25% four times in five, though small ones can be far off."}, "notes": ["The gradients are for atoms at rest. Vzz is the tensor's principal value of largest size. A coupling is the size of eQVzz/h, for the isotope's tabulated quadrupole moment Q (Stone, IAEA, INDC(NDS)-0833, 2021). A site's number counts its element's sites in the structure's order.", "The remaining notes are on the crystal's structure and ground state.", "The gap in r²SCAN is typically 20 to 30% too narrow, by our tests."], "caution": "Some of these results are doubtful; see the notes after them.", "values": {"sites": {"Li": {"Vzz_1e21_V_per_m2": -0.175, "asymmetry": 0.77, "Vzz_axis": "at 60° to its shortest bond (to O)", "isotope": "7Li", "quadrupole_coupling_size_MHz": 0.17, "highest_NQR_line_MHz": 0.093}, "Sr": {"Vzz_1e21_V_per_m2": -0.89, "asymmetry": 0.0, "isotope": "87Sr", "quadrupole_coupling_size_MHz": 6.53, "highest_NQR_line_MHz": 1.09}, "Be": {"Vzz_1e21_V_per_m2": 0.184, "asymmetry": 0.55, "isotope": "9Be", "quadrupole_coupling_size_MHz": 0.235, "highest_NQR_line_MHz": 0.123}, "O1": {"Vzz_1e21_V_per_m2": 1.54, "asymmetry": 0.52, "isotope": "17O", "quadrupole_coupling_size_MHz": 0.956, "highest_NQR_line_MHz": 0.274}, "O2": {"Vzz_1e21_V_per_m2": -2.08, "asymmetry": 0.98, "isotope": "17O", "quadrupole_coupling_size_MHz": 1.29, "highest_NQR_line_MHz": 0.342}}}, "structure": {"origin_choice": 2, "cell": {"a": 7.15, "c": 8.895}, "sites": [["Li", "8f", 0.131, 0.869, 0.25], ["Sr", "4c", 0.25, 0.25, 0.1526], ["Be", "16g", 0.0309, 0.6194, 0.0782], ["O", "8f", 0.5916, 0.4084, 0.25], ["O", "16g", 0.0036, 0.6622, 0.5421]], "relaxed_in": "r²SCAN", "starting_structure": "a calculated one from the Open Quantum Materials Database"}, "ground_state": {"method": "r²SCAN", "program": "dft", "energy_above_hull_meV_per_atom": 0, "magnetic_order": "none"}, "notes_on_the_results": {"notes": ["Where the asymmetry is near 1, Vzz's sign and axis say little."]}, "run_times": {"this_property": ["r²SCAN single point with electric field gradients (52 atoms, 96 k-points): 8 s on 16 vCPUs (Intel Xeon)."]}}